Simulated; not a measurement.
{"formula": "Be", "space_group": "P6_3/mmc", "property": "a first look at the phonon spectrum and its stability", "method": {"name": "harmonic phonons in a learned potential, starting from the crystal as relaxed in r²SCAN", "program": "the learned potential PET-MAD", "settings": {"potential": "PET-MAD"}, "run_in": "PET-MAD", "by_quantity": ["standard entropy: PET-MAD, harmonic, on a structure that the potential relaxed and DFT didn't, at 298 K", "heat capacity: PET-MAD, harmonic, at constant volume, on a structure that the potential relaxed and DFT didn't, at 298 K", "highest phonon at Γ without LO–TO splitting: PET-MAD, harmonic, on a structure that the potential relaxed and DFT didn't"], "in_general": "The potential, and not DFT, relaxes the crystal. Force constants come from moving each atom in a supercell. A potential has no electric fields or spins, so the LO–TO splitting is missing. In PET-MAD, 14 of 217 non-magnetic crystals known at room temperature have imaginary modes, and nine in ten of the stable ones' entropies lie within 8% of measured ones (CRC Handbook; Robie and Hemingway, 1995). The potential gives the forces, and no DFT is run. Our own scripts relax the crystal, and find the force constants and frequencies at the calculated wavevectors. phonopy interpolates, and the scripts sum over its modes."}, "notes": ["Dispersion: every mode's frequency in cm⁻¹ along three lines from Γ, in the reciprocal axes of the conventional cell, up to the wave that doubles the primitive cell. A point with * is interpolated. On a superlattice under 10 Å across, a low mode with * can be off by half or more, as one was in HfVGe."], "values": {"has_no_imaginary_phonon_by_a_learned_potential": true, "lowest_optical_phonon_at_Γ_(negative_if_imaginary)_by_a_learned_potential_in_cm⁻¹": 464, "highest_phonon_at_Γ_without_the_LO_shift_by_a_learned_potential_in_cm⁻¹": 658, "lowest_phonon_among_the_waves_that_double_the_cell_(negative_if_imaginary)_by_a_learned_potential_in_cm⁻¹": 368, "most_imaginary_phonon_(negative_or_0_if_there_is_none)_by_a_learned_potential_in_cm⁻¹": 0, "top_of_the_phonon_spectrum_by_a_learned_potential_in_cm⁻¹": 658, "mean_phonon_frequency_by_a_learned_potential_in_cm⁻¹": 507, "ratio_of_the_lowest_phonon_gap's_upper_edge_to_its_lower_(1_if_there_is_no_gap)_by_a_learned_potential": 1, "zero-point_energy_by_a_learned_potential_in_meV_per_atom": 94.3, "vibrational_entropy_at_298_K_by_a_learned_potential_in_J/(K·mol_of_atoms)": 8.8, "harmonic_heat_capacity_at_298_K_by_a_learned_potential_in_J/(K·mol_of_atoms)": 15.5}, "structure": {"cell": {"a": 2.261, "c": 3.571}, "sites": [["Be", "2c", "1/3", "2/3", 0.25]], "relaxed_in": "r²SCAN", "starting_structure": "a measured one from the Crystallography Open Database"}, "notes_on_the_results": {"notes": ["Harmonic phonons in the learned potential PET-MAD, which learned r²SCAN, from moving each atom in a supercell at least 9 Å across. The potential itself relaxed the crystal, to 7.97 Å³ per atom, and every value here is for that structure, which DFT didn't relax.", "Stability: no mode is imaginary at the wavevectors that were calculated, and the interpolation finds none between them, though it can miss a weak instability to a uniform strain.", "At Γ the optical modes are at 464 (×2) and 658 cm⁻¹. No mode elsewhere is higher.", "On the zone's boundary, where a wave doubles the cell, the lowest mode at each point is 368 cm⁻¹ at A, 434 cm⁻¹ at M and 516 cm⁻¹ at L. The softest moves the atoms mostly perpendicular to c.", "The spectrum has no gap wider than 6 cm⁻¹.", "The mean frequency is 507 cm⁻¹. At 298 K the root-mean-square displacement along one axis, averaged over all directions, is 0.073 Å. On a superlattice under 10 Å across they may be off by 5% or more, since it has few of the long waves on which they rest.", "The zero-point energy is 94.3 meV per atom, and the vibrational free energy, with it, is 86 meV per atom at 298 K, 36 at 600 K and −82 at 1000 K. At 298 K the entropy is 8.8 and the heat capacity at constant volume 15.5 J/(K·mol of atoms), which is 62% of 3R. These leave out anharmonicity, thermal expansion and any part of the electrons or spins.", "Along (ζ, 0, 0), ζ = 0: 0 (×3), 464 (×2), 658; ζ = 1/8*: 153, 184, 269, 485, 497, 646; ζ = 1/4: 290, 328, 470, 534, 551, 620; ζ = 3/8*: 398, 410, 571, 574, 582, 597; ζ = 1/2: 434, 442, 587, 590, 591, 595.", "Along (ζ, ζ, 0), ζ = 0: as above; ζ = 1/6*: 342, 361, 447, 568, 577, 608; ζ = 1/4: 440, 445, 478, 563, 583, 615; ζ = 1/3*: 478 (×2), 504 (×2), 563, 605; ζ = 1/2: 434, 442, 587, 590, 591, 595.", "Along (0, 0, ζ), ζ = 0: as above; ζ = 1/8*: 111 (×2), 161, 458 (×2), 651; ζ = 1/4: 215 (×2), 312, 440 (×2), 631; ζ = 3/8*: 303 (×2), 412 (×2), 441, 596; ζ = 1/2: 368 (×4), 536 (×2)."]}, "run_times": {"this_calculation": ["The learned potential PET-MAD, relaxation, and finite-displacement phonons in a supercell (128 atoms, 12 displacements): 15 s on 4 vCPUs (Intel Xeon).", "phonopy, phonon spectrum and thermal properties from given force constants (2 atoms): 1 s on 4 vCPUs (Intel Xeon).", "phonopy, phonon dispersion from given force constants (2 atoms): 1 s on 4 vCPUs (Intel Xeon).", "Together these used 68 vCPU-seconds."]}}